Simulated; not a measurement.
{"formula": "Ti3Mn2", "space_group": "P4/mmm", "property": "a calculation that gave no result", "of": {"calculation": "the spins' linear response", "settings": {"transition": "Curie", "functional": "r2SCAN"}}, "method": {"name": "the spins' linear response, for the crystal as relaxed in r²SCAN", "program": "dft"}, "notes": ["The remaining notes are on the crystal's structure and ground state.", "r²SCAN can give a metal moments that are too large, or that the real one lacks, and can choose the wrong order."], "structure": {"cell": {"a": 3.023, "c": 15.771}, "sites": [["Ti", "1a", 0, 0, 0], ["Ti", "1d", 0.5, 0.5, 0.5], ["Ti", "2g", 0, 0, 0.1947], ["Ti", "2g", 0, 0, 0.3788], ["Mn", "2h", 0.5, 0.5, 0.0956], ["Mn", "2h", 0.5, 0.5, 0.2882]], "relaxed_in": "r²SCAN", "starting_structure": "a calculated one from the Alexandria database"}, "ground_state": {"method": "r²SCAN", "program": "dft", "energy_above_hull_meV_per_atom": 25, "magnetic_order": "ferrimagnetic"}, "notes_on_the_results": {"notes": ["The calculation in r²SCAN gave no ordering temperature. The response couldn't be completed, as happens where a moment dies on the finer mesh or the state is unstable, so there are no values."]}, "run_times": {"this_calculation": ["r²SCAN single point (10 atoms, 98 k-points, spin-polarised, light settings): 9 s on 4 vCPUs (Intel Xeon).", "r²SCAN single point with exchange couplings, stopped by an error (10 atoms, 648 k-points, spin-polarised): 13 min on 16 vCPUs (AMD EPYC).", "Together these used 3.6 vCPU-hours."]}}